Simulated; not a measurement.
{"step": "Sc(C2H5)Br2* → Sc(C2H4)Br2* + H*", "face": "Al₃Sc(111)", "about": "Part of a network of reactions for the thermal atomic layer deposition of Al3Sc on itself. The slab was cut from the crystal at rev-vdW-DF2's lattice (a = 4.094 Å), and is 7.3 Å thick, with its lowest 50% of atoms held and Al and Sc outermost. In rev-vdW-DF2 it had the lowest surface energy of 9 endings of 5 low-index faces that aren't polar, each in its smallest cell, at chemical potentials midway between those of the film's equilibria with its two neighbouring solids. In rev-vdW-DF2's tests of this slab with Cl, CO and an adatom, a finer k-mesh than the energies' moved an energy of adsorption by up to 0.03 eV (2.3%), a wider cell (where the site was the same) by 0.04 eV (2.8%), and more held layers by 0.11 eV (7.6%), where the percentages are of those energies' mean size.", "method": "Plane-wave PAW DFT in our DFT code. rev-vdW-DF2 made the structures and vibrations, from starts that learned potentials proposed, and r²SCAN+rVV10, optB88-vdW and RPBE are single points on those structures. optB88-vdW is close kin to rev-vdW-DF2, so their agreement shows little, and RPBE has no dispersion, so it binds large fragments too weakly. A star marks what is adsorbed. Each fragment is alone in its cell on a clean face, where a film that grows is crowded and rough. Energies are electronic, with no zero-point energy unless they say so. The slab is Al48Sc16, with its lowest 32 atoms held, in a cell of 1.16 nm² by 25 Å, with a dipole correction. Its k-mesh is 2×2 shifted for structures and 3×3 shifted for energies, which are extrapolated from a Gaussian smearing of 0.2 eV. Each energy had a search for lower electronic states. rev-vdW-DF2's also tested for a magnet, and the other methods have spin only where it found one. Wavenumbers are with the slab held still, so by the reduced mass the stretch of a bond to one of its atoms is too low, by up to about half where that atom is much the lighter. Reactants and products are each at their lowest found, and apart, from runs that aren't among those timed here. Atoms count as bonded within 1.22 times the sum of their covalent radii plus 0.1 Å, and hollows of different stacking aren't told apart.", "search": "The learned potential PET-MAD began 18 scans and 40 guesses with the bonds half made, and refined the lowest, which it also tried at 24 other places. Another learned potential climbed from 32 copies of the lowest tops. DFT tried 4 of the lowest paths, and a lower one may exist. Moves between sites and conformers are taken to be faster than the step. One calculator jumped between all these structures, which is the likely cause of any warning on its trajectory's energy.", "known_errors": ["Against 15 barriers of small molecules on Ru, Rh, Ir and NiAl, derived from measurements (three are those of functionals that match molecular beams, one of them RPBE), the mean absolute error was 0.41 eV (46% of the mean size) in rev-vdW-DF2, 0.50 (55%) in r²SCAN+rVV10, 0.35 (39%) in optB88-vdW and 0.16 (18%) in RPBE. On average rev-vdW-DF2 put the 7 from the gas 0.56 eV (77%) too low, the 5 splittings on the surface 0.29 eV (31%) too low and the 3 recombinations 0.28 eV (22%) too high. In rev-vdW-DF2, 29 differences between them of over 0.2 eV (0.87 on average) were 58% off, and 86% had the right sign. So rev-vdW-DF2 missed our pass mark (0.2 eV and 25%, with differences under 50% off and 85% right in sign). RPBE met it. Trends between faces are barely tested. No measured case had a halogen, a precursor or a large ligand, or was on Mo or a silicide.", "In all 26 whole reactions that were checked against tabulated enthalpies (of metal halides, carbonyls and RuO₄), all four methods put the way from the gaseous precursor to the film too far uphill, by a mean 1.6 to 1.9 eV a molecule (47% to 57% of the mean size). Their spread doesn't show this error, and how it's shared among the steps is unknown.", "A random 162 steps were searched again on PET-MAD alone, about three times as hard and from another seed. In rev-vdW-DF2 its top was over 0.1 eV lower (about 14% of a typical barrier) in 24, and that much higher in 11. Only 10 of the lower ones were converged saddles that lead to the products, and those were at most 0.5 eV lower.", "As a test of the program alone, VASP made r²SCAN+rVV10 single points on the same structures for 1099 steps of smaller fragments without spin. Its barriers differed from our DFT code's by a mean 0.004 eV (0.6% of their mean size), and by at most 0.03."], "outcome": "The top is a saddle that was converged on DFT's forces, with a negative curvature along its mode. DFT relaxations from its two sides gave the structures before and after it. Those could stop at 0.05 eV/Å, so either may be a shelf and no true minimum.", "top_above_the_reactants_eV": {"rev-vdW-DF2": 0.78, "r²SCAN+rVV10": 0.85, "optB88-vdW": 0.81, "RPBE": 0.8, "range": "0.07 eV, 9% of their mean size (0.07 eV without RPBE)"}, "reaction_energy_eV": {"rev-vdW-DF2": 0.08, "r²SCAN+rVV10": 0.06, "optB88-vdW": 0.09, "RPBE": 0.27, "range": "0.21 eV, 168% of their mean size (0.03 eV without RPBE)", "signs": "agree"}, "rates": {"about": "By transition-state theory, at kT/h over the highest in free energy of the top and the two sides, with no tunnelling, diffusion or count of equivalent paths. Where two fragments meet, a constant is per site, and is to be multiplied by both coverages. The adsorbate's atoms vibrate harmonically on a rigid slab, with imaginary modes and those under 50 cm⁻¹ raised to that, which understates the entropy of what is loosely bound.", "°C": [200, 300, 400], "forward": {"rev-vdW-DF2_zero_point_change_to_the_top_eV": -0.15, "rev-vdW-DF2_prefactor_over_the_top_at_300_°C_per_s": "6.0e+12", "log10_rate_constant_per_s": {"rev-vdW-DF2": [6.0, 7.2, 8.1], "r²SCAN+rVV10": [5.3, 6.7, 7.7], "optB88-vdW": [5.7, 7.0, 7.9], "RPBE": [5.8, 7.1, 8.0], "range": [0.7, 0.5, 0.4], "range_without_RPBE": [0.7, 0.5, 0.4]}}, "backward": {"rev-vdW-DF2_zero_point_change_to_the_top_eV": 0.0, "rev-vdW-DF2_prefactor_over_the_top_at_300_°C_per_s": "7.5e+13", "log10_rate_constant_per_s": {"rev-vdW-DF2": [6.3, 7.7, 8.7], "r²SCAN+rVV10": [5.4, 7.0, 8.0], "optB88-vdW": [6.2, 7.6, 8.6], "RPBE": [8.1, 9.2, 9.9], "range": [2.7, 2.2, 1.9], "range_without_RPBE": [0.9, 0.7, 0.7]}}}, "in_rev-vdW-DF2": {"apart": {"Sc(C2H5)Br2*": "Sc to 3 Al and 1 Sc; Br to 1 Sc (×2); C to 1 Sc; H to 1 Sc", "Sc(C2H4)Br2*": "Sc to 3 Al and 1 Sc; Br to 1 Sc (×2); C to 1 Sc; H to 1 Sc; C to 1 Al and 1 Sc", "H*": "H to 2 Al and 1 Sc"}, "along_the_path": {"before": {"eV_against_the_top_on_the_structures_mesh": -0.47, "parting_C7–H10_Å": 1.14, "bonded": "Sc to 3 Al; Br to 1 Sc (×2)"}, "top": {"eV_against_the_top_on_the_structures_mesh": 0.0, "parting_C7–H10_Å": 1.65, "bonded": "Sc to 3 Al; Br to 1 Sc (×2); H to 1 Sc"}, "after": {"eV_against_the_top_on_the_structures_mesh": -0.18, "parting_C7–H10_Å": 2.56, "bonded": "Sc to 3 Al; Br to 1 Sc (×2); H to 1 Al and 1 Sc"}}, "at_the_top": {"bonds_to_the_slab_Å": {"Sc1–Al(s)": [2.87, 2.89, 2.91], "Br2–Sc(s)": [2.76], "Br3–Sc(s)": [2.81], "H10–Sc(s)": [2.27]}, "own_bonds_Å": {"Sc1–Br2": 2.67, "Sc1–Br3": 2.64, "Sc1–C4": 2.32, "Sc1–C7": 2.6, "C4–C7": 1.41, "Sc1–H10": 2.06}, "bader_charge_e": -0.61, "bader_charges_e": {"Sc1": 1.52, "Br2": -0.69, "Br3": -0.69, "C4": -0.27, "C7": -0.12}, "work_function_eV": {"clean": 4.43, "with_it": 4.33}, "d_band_centre_of_the_bonded_atoms_when_clean_eV": 1.95, "largest_move_of_a_slab_atom_Å": 0.29, "wavenumbers_cm-1": "779i 30 35 51 64 78 95 100 114 132 152 209 229 328 379 480 671 731 788 989 1068 1174 1199 1225 1369 1442 2890 3016 3065 3110", "structure_Å": "Sc1 0.00 0.00 2.09; Br2 2.37 1.06 2.72; Br3 -0.07 -2.55 2.76; C4 -1.22 1.16 3.69; H5 -0.78 2.16 3.70; H6 -1.00 0.52 4.55; C7 -2.32 0.87 2.87; H8 -2.84 1.72 2.40; H9 -2.99 0.05 3.13; H10 -1.95 0.14 1.45; Al(s) 0.04 1.74 -0.21; Al(s) 1.45 -0.84 -0.29; Al(s) -1.41 -0.87 -0.25; Sc(s) 2.90 1.62 0.06; Sc(s) 0.04 -3.30 0.05; Sc(s) -2.80 1.60 -0.06"}}, "run_times": ["a search for a fragment's poses with the learned potential PET-MAD (74 atoms): 494 s on 16 vCPUs (AMD EPYC).", "a search for a step's saddles with the learned potential PET-MAD (74 atoms): 1,790 s on 16 vCPUs (Intel Xeon).", "rev-vdW-DF2 search for a saddle and its ends in our DFT code, with the learned potential PET-MAD choosing the steps, 2 runs (74 atoms): 398 to 948 s each on 16 vCPUs (AMD EPYC, Intel Xeon).", "rev-vdW-DF2 relaxation of a slab in our DFT code (64 atoms): 17 s on 16 vCPUs (AMD EPYC).", "rev-vdW-DF2 single point on a slab in our DFT code, with a search for lower electronic states, 3 runs (64 to 74 atoms): 14 to 281 s each on 16 vCPUs (AMD EPYC).", "r²SCAN+rVV10 single point on a slab in our DFT code, with a search for lower electronic states, 2 runs (64 to 74 atoms): 59 to 314 s each on 16 vCPUs (AMD EPYC, Intel Xeon).", "optB88-vdW single point on a slab in our DFT code, with a search for lower electronic states, 2 runs (64 to 74 atoms): 23 to 24 s each on 16 vCPUs (AMD EPYC).", "RPBE single point on a slab in our DFT code, with a search for lower electronic states, 2 runs (64 to 74 atoms): 12 to 24 s each on 16 vCPUs (AMD EPYC).", "searches for saddles and their ends with a learned potential, and not DFT (74 atoms): 21 s on one shared H100.", "rev-vdW-DF2 force constants of an adsorbate by finite differences in our DFT code, 2 runs (74 atoms): 325 to 377 s each on 16 vCPUs (AMD EPYC, Intel Xeon)."]}